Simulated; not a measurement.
{"formula": "C8H12Cl4N4S2Zn", "space_group": "P-1", "property": "band gap", "method": {"name": "HSE06, without phonons or spin–orbit coupling, but for the values that name the coupling", "program": "dft", "known_error": "In our tests on crystals of molecules or rare-gas atoms, HSE06's gap was 2 to 4.6 eV narrower than our G₀W₀'s and 3.8 narrower than one measured band gap, though 0.3 above one edge of absorption."}, "notes": ["HSE06's band edges were sought on its k-mesh, at points where the ground state's bands lie at or near their edges, and where its own levels pointed to a narrower gap. So a place that symmetry doesn't fix is usually taken from those bands, and is only rough.", "Coordinates of k are in the reciprocal axes of the conventional cell."], "structure": {"cell": {"a": 8.863, "b": 9.463, "c": 11.675, "alpha": 66.02, "beta": 89.13, "gamma": 61.8}, "sites": [["Zn", "2i", 0.2229, 0.1308, 0.2425], ["C", "2i", 0.1179, 0.2724, 0.7925], ["C", "2i", 0.1287, 0.6427, 0.3666], ["C", "2i", 0.1777, 0.6094, 0.2659], ["C", "2i", 0.2381, 0.6237, 0.4726], ["C", "2i", 0.3374, 0.788, 0.0473], ["C", "2i", 0.3556, 0.5267, 0.2467], ["C", "2i", 0.3664, 0.7175, 0.6961], ["C", "2i", 0.4228, 0.6006, 0.1511], ["N", "2i", 0.0372, 0.6605, 0.176], ["N", "2i", 0.2303, 0.8809, 0.6293], ["N", "2i", 0.27, 0.2159, 0.8614], ["N", "2i", 0.4764, 0.3483, 0.3329], ["H", "2i", 0.0552, 0.6332, 0.0992], ["H", "2i", 0.1232, 0.9177, 0.6685], ["H", "2i", 0.1781, 0.7488, 0.481], ["H", "2i", 0.1985, 0.8601, 0.0468], ["H", "2i", 0.2539, 0.5167, 0.5652], ["H", "2i", 0.2362, 0.9785, 0.5515], ["H", "2i", 0.2733, 0.2461, 0.936], ["H", "2i", 0.3516, 0.7925, 0.9531], ["H", "2i", 0.376, 0.1788, 0.8214], ["H", "2i", 0.3665, 0.5957, 0.4515], ["H", "2i", 0.3946, 0.8609, 0.0622], ["H", "2i", 0.4465, 0.2749, 0.4113], ["S", "2i", 0.0967, 0.2678, 0.6479], ["S", "2i", 0.3598, 0.5579, 0.8338], ["Cl", "2i", 0.0221, 0.0924, 0.1643], ["Cl", "2i", 0.1202, 0.2472, 0.3807], ["Cl", "2i", 0.2698, 0.3323, 0.0823], ["Cl", "2i", 0.4816, 0.8661, 0.345]], "relaxed_in": "r²SCAN+rVV10", "starting_structure": "a measured one from the Crystallography Open Database"}, "values": {"band_gap_eV": 4.09, "gap_type": "indirect", "valence_top_at": "Γ", "conduction_bottom_at": "zone-boundary point k = (0.5, 0, −0.5)", "least_direct_gap_eV": 4.29, "least_direct_gap_at": "near k = (0.42, 0.03, −0.45)", "band_gap_with_spin_orbit_eV": 4.09}, "ground_state": {"method": "r²SCAN+rVV10", "program": "dft", "energy_above_hull_meV_per_atom": 169, "band_gap_eV": 3.29, "magnetic_order": "none"}, "notes_on_the_results": {"notes": ["Spin–orbit coupling doesn't change the gap in r²SCAN on this structure, and so is taken not to change HSE06's."]}, "run_times": {"this_property": ["HSE06 single point with band energies (62 atoms, 12 k-points, bands at 7 k-points): 34 s on 32 vCPUs (AMD EPYC).", "r²SCAN single point, 2 runs (62 atoms): 11 s (18 k-points) and 21 s (60 k-points) on 16 vCPUs (AMD EPYC).", "r²SCAN single point with band energies, 3 runs (62 atoms, 18 k-points): from 31 s (bands at 45 k-points) to 42 s (bands at 30 k-points) on 16 vCPUs, summing to 1.9 min.", "r²SCAN+SOC single point with band energies (62 atoms, 18 k-points, with a search for the band edges over many further k-points): 43 s on 16 vCPUs (AMD EPYC).", "Together these used 68 vCPU-minutes.", "Of these, the runs added for a study of the band edges with spin–orbit coupling (methods run: r²SCAN, r²SCAN+SOC) used 50 vCPU-minutes.", "A calculation may also rest on runs that weren't added for it."]}}